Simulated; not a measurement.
{"formula": "CsAgBi2O4", "space_group": "C2/m", "property": "orbital make-up of the electronic states", "method": {"name": "r²SCAN+rVV10, with Löwdin's projections of the states", "program": "our DFT code", "known_error": "In our tests on 61 crystals, our DFT code and VASP agreed within 0.05 eV on a centre and 1 point on a share nine times in ten, but another choice of orbitals often changes a share by 10 to 60% of itself, and typically moves a centre by 0.1 eV, or by 0.3 for an early metal's d and 0.7 for a metal's p."}, "notes": ["Our DFT code projects the states on free atoms' orbitals, made orthogonal by Löwdin's method, and our own script averages over energy, so counts and shares are approximate.", "A shell's centre is the mean energy of the middle 80% of its filled states, over all its element's atoms, and its marks are the means around their 10% and 90% points. Its count includes its share of the bonds, so a formally empty shell has one too.", "What a shell has below the lowest energy that is counted, as in the 2s bands of N, O and F, is left out, so its count can be short.", "Energies are from the valence-band top, and states are counted down to −12 eV, or −17 for Cs 5p and Bi 6s. A shell may have gaps between its marks, so its centre is a mean and needn't be a level. Weight in a distant band can pull a mark far out, and the centre too.", "The shares of the highest filled and the lowest empty state are means over any states that are degenerate with them. Those within 0.3 eV can differ, since a flatter band nearby can outweigh that state.", "The rest of the states lies in shells that aren't named, such as most elements' outer s, or in no orbital, as between the atoms. Most metals' empty p shells aren't projected on, so their neighbours' counts and shares take in part of that weight.", "The empty d shell of Cs isn't projected on, so the other atoms' shares take in part of that weight.", "These states are calculated without spin–orbit coupling, which would split Bi 6p and Cs 5p.", "The remaining notes are on the crystal's structure and ground state.", "r²SCAN+rVV10 puts Cu's and Ag's filled d levels too high, so such a compound's gap is typically 0.8 to 1.5 eV too narrow, and can close.", "With spin–orbit coupling a gap in r²SCAN+rVV10 is usually too narrow, so it needn't be nearer the real one than the gap without."], "values": {"filled_shells": {"Cs 5p": {"electrons_per_atom": 5.9, "centre_eV": -7.59, "lower_mark_eV": -8.4, "upper_mark_eV": -6.3}, "Ag 4d": {"electrons_per_atom": 9.7, "centre_eV": -3.07, "lower_mark_eV": -4.4, "upper_mark_eV": -1.3}, "Bi 6s": {"electrons_per_atom": 1.7, "centre_eV": -8.62, "lower_mark_eV": -10.0, "upper_mark_eV": -1.5}, "Bi 6p": {"electrons_per_atom": 1.5, "centre_eV": -3.35, "lower_mark_eV": -5.1, "upper_mark_eV": -1.0}, "O 2p": {"electrons_per_atom": 5.0, "centre_eV": -2.45, "lower_mark_eV": -5.5, "upper_mark_eV": -0.6}}, "shares_within_0.3_eV_of_the_valence_band_top_percent": {"O 2p": 71, "Ag 4d": 10, "Bi 6s": 9, "Bi 6p": 6, "the rest": 4}, "shares_within_0.3_eV_of_the_conduction_band_bottom_percent": {"Bi 6p": 43, "O 2p": 17, "Bi 6s": 4, "Ag 4d": 3, "the rest": 33}, "shares_of_the_highest_filled_state_percent": {"O 2p": 71, "Bi 6s": 11, "Ag 4d": 10, "Bi 6p": 5, "the rest": 3}, "shares_of_the_lowest_empty_state_percent": {"Bi 6p": 42, "O 2p": 16, "Ag 4d": 4, "Bi 6s": 3, "the rest": 36}}, "structure": {"cell": {"a": 15.28, "b": 3.526, "c": 6.43, "beta": 101.59}, "sites": [["Cs", "2a", 0, 0, 0], ["Ag", "2d", 0, 0.5, 0.5], ["Bi", "4i", 0.2073, 0, 0.7654], ["O", "4i", 0.1989, 0, 0.0888], ["O", "4i", 0.3921, 0, 0.2576]], "relaxed_in": "r²SCAN+rVV10", "starting_structure": "a calculated one, made by putting other elements into a structure from the Materials Project or the Crystallography Open Database and relaxing it with the learned potential PET-OMat"}, "ground_state": {"method": "r²SCAN+rVV10", "program": "our DFT code", "energy_above_hull_meV_per_atom": 62, "magnetic_order": "none"}, "notes_on_the_results": {"notes": ["The highest energy at which Cs 5p holds most of the states is −6.47 eV, and the next band begins 0.85 eV above that."]}, "run_times": {"this_property": ["Our DFT code, r²SCAN+rVV10 single point with density of states (8 atoms, 196 k-points, 2,304-point k-mesh for the density of states): 51 s on 16 vCPUs (Intel Xeon)."]}}